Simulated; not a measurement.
{"series": "A molecule breaks one of a surface atom's bonds (the etchant: H₂O; the proton's relay: H₂O; the surface: Si₀.₅Ge₀.₅(100)-(2×1), with one H on each dimer atom; the site: 5; the atom's end groups: (OH)₂; the atom's bonds to the solid: 2; the earlier steps: 1 × H₂O; the kind of bond: one to the solid)", "what_changes": "the bond", "about": "These values are gathered from the members' own records, and the series may have further members that aren't given here. A pair of members is compared in the methods that have both. The methods disagree on it if two put it in opposite orders, each by more than any stated margin, and it's otherwise too close to tell if one is within that margin. Signs are counted likewise. A percentage is null where the mean size is within the margin. Agreement between methods doesn't show that they're right.", "quantities": [{"quantity": "the barrier from the lowest earlier minimum on the surface to the saddle, in eV", "methods_and_checks": ["Plane-wave PAW DFT on slabs in VASP 6.6.1, with no zero-point terms. A learned potential proposed the structures, r²SCAN+rVV10 converged them, and any other method is a single point on those. Where 17 saddles from the same search were set against experiments, mostly for small molecules on silicon and metals, r²SCAN+rVV10's energy from the gas was off by 0.38 eV on average (70% of their mean size), and too low in 16. Against seven measured activation energies of eliminations from silanes, halodisilanes and germanes in the gas, r²SCAN+rVV10 with zero-point terms was off by 0.18 eV on average (8%), and missed our mark on the changes between like reactions (0.28 eV off, or about 100% of their mean size). On those molecules ωB97M-V (7%) and CCSD(T) (5%) met our marks. The highest step of one atom's removal didn't predict the measured activation energies of eight whole etches of Si and SiO₂, and missed our mark. Three of those, all by halogens or their atoms, had a stage for which no path to a stable product was found, and the other five were off by 0.8 eV on average (about 80%). These checks, and any counts of repeated searches, are from calculations in our DFT code, another code. The quickest 26 of 28 steps that were searched afresh in both codes had the same sort of outcome, though in one a search found only a part of the path. Their r²SCAN+rVV10 barriers and other energies differed by a mean 0.018 eV (under 2%), and by at most 0.05 eV but for two reaction energies (0.13 and 0.28 eV), whose searches probably found different products. The other 2 weren't compared. RPBE has no dispersion term, so can put a state that dispersion binds, as it does a large adsorbed molecule, far too high. The methods' agreement is therefore also counted without it. A value “on a cluster” is a hybrid's on the slab, corrected to the named method on a cluster that is cut from it, and so isn't independent of that hybrid's."], "agreement": {"margin": 0.03, "all methods but RPBE and ωB97M-V on a cluster": {"on_each_pair's_order": {"agree": 0, "disagree": 0, "too_close_to_tell": 1}}, "all methods": {"on_each_pair's_order": {"agree": 0, "disagree": 0, "too_close_to_tell": 1}}, "HSE06-D3(BJ) against r²SCAN+rVV10": {"on_each_pair's_order": {"agree": 0, "disagree": 0, "too_close_to_tell": 1}, "mean_difference": 0.185, "mean_absolute_difference_as_percent_of_the_mean_size": 8.5}, "rev-vdW-DF2 against r²SCAN+rVV10": {"on_each_pair's_order": {"agree": 0, "disagree": 0, "too_close_to_tell": 1}, "mean_difference": 0.005, "mean_absolute_difference_as_percent_of_the_mean_size": 0.7}, "RPBE against r²SCAN+rVV10": {"on_each_pair's_order": {"agree": 0, "disagree": 0, "too_close_to_tell": 1}, "mean_difference": 0.265, "mean_absolute_difference_as_percent_of_the_mean_size": 12.1}, "ωB97M-V on a cluster against r²SCAN+rVV10": {"on_each_pair's_order": {"agree": 0, "disagree": 0, "too_close_to_tell": 1}, "mean_difference": 0.235, "mean_absolute_difference_as_percent_of_the_mean_size": 10.8}}}, {"quantity": "the largest rise on the whole way from the reactants to the products, any desorption included, in eV", "methods_and_checks": ["Plane-wave PAW DFT on slabs in VASP 6.6.1, with no zero-point terms. A learned potential proposed the structures, r²SCAN+rVV10 converged them, and any other method is a single point on those. Where 17 saddles from the same search were set against experiments, mostly for small molecules on silicon and metals, r²SCAN+rVV10's energy from the gas was off by 0.38 eV on average (70% of their mean size), and too low in 16. Against seven measured activation energies of eliminations from silanes, halodisilanes and germanes in the gas, r²SCAN+rVV10 with zero-point terms was off by 0.18 eV on average (8%), and missed our mark on the changes between like reactions (0.28 eV off, or about 100% of their mean size). On those molecules ωB97M-V (7%) and CCSD(T) (5%) met our marks. The highest step of one atom's removal didn't predict the measured activation energies of eight whole etches of Si and SiO₂, and missed our mark. Three of those, all by halogens or their atoms, had a stage for which no path to a stable product was found, and the other five were off by 0.8 eV on average (about 80%). These checks, and any counts of repeated searches, are from calculations in our DFT code, another code. The quickest 26 of 28 steps that were searched afresh in both codes had the same sort of outcome, though in one a search found only a part of the path. Their r²SCAN+rVV10 barriers and other energies differed by a mean 0.018 eV (under 2%), and by at most 0.05 eV but for two reaction energies (0.13 and 0.28 eV), whose searches probably found different products. The other 2 weren't compared. RPBE has no dispersion term, so can put a state that dispersion binds, as it does a large adsorbed molecule, far too high. The methods' agreement is therefore also counted without it. A value “on a cluster” is a hybrid's on the slab, corrected to the named method on a cluster that is cut from it, and so isn't independent of that hybrid's."], "agreement": {"margin": 0.03, "all methods but RPBE and ωB97M-V on a cluster": {"on_each_pair's_order": {"agree": 0, "disagree": 0, "too_close_to_tell": 1}}, "all methods": {"on_each_pair's_order": {"agree": 0, "disagree": 0, "too_close_to_tell": 1}}, "HSE06-D3(BJ) against r²SCAN+rVV10": {"on_each_pair's_order": {"agree": 0, "disagree": 0, "too_close_to_tell": 1}, "mean_difference": 0.185, "mean_absolute_difference_as_percent_of_the_mean_size": 8.5}, "rev-vdW-DF2 against r²SCAN+rVV10": {"on_each_pair's_order": {"agree": 0, "disagree": 0, "too_close_to_tell": 1}, "mean_difference": 0.005, "mean_absolute_difference_as_percent_of_the_mean_size": 0.7}, "RPBE against r²SCAN+rVV10": {"on_each_pair's_order": {"agree": 0, "disagree": 0, "too_close_to_tell": 1}, "mean_difference": 0.265, "mean_absolute_difference_as_percent_of_the_mean_size": 12.1}, "ωB97M-V on a cluster against r²SCAN+rVV10": {"on_each_pair's_order": {"agree": 0, "disagree": 0, "too_close_to_tell": 1}, "mean_difference": 0.235, "mean_absolute_difference_as_percent_of_the_mean_size": 10.8}}}, {"quantity": "the saddle's energy from the gas, in eV"}, {"quantity": "the adsorption energy, in eV", "methods_and_checks": ["Plane-wave PAW DFT on slabs in VASP 6.6.1, with no zero-point terms. A learned potential proposed the structures, r²SCAN+rVV10 converged them, and any other method is a single point on those. Where 17 saddles from the same search were set against experiments, mostly for small molecules on silicon and metals, r²SCAN+rVV10's energy from the gas was off by 0.38 eV on average (70% of their mean size), and too low in 16. Against seven measured activation energies of eliminations from silanes, halodisilanes and germanes in the gas, r²SCAN+rVV10 with zero-point terms was off by 0.18 eV on average (8%), and missed our mark on the changes between like reactions (0.28 eV off, or about 100% of their mean size). On those molecules ωB97M-V (7%) and CCSD(T) (5%) met our marks. The highest step of one atom's removal didn't predict the measured activation energies of eight whole etches of Si and SiO₂, and missed our mark. Three of those, all by halogens or their atoms, had a stage for which no path to a stable product was found, and the other five were off by 0.8 eV on average (about 80%). These checks, and any counts of repeated searches, are from calculations in our DFT code, another code. The quickest 26 of 28 steps that were searched afresh in both codes had the same sort of outcome, though in one a search found only a part of the path. Their r²SCAN+rVV10 barriers and other energies differed by a mean 0.018 eV (under 2%), and by at most 0.05 eV but for two reaction energies (0.13 and 0.28 eV), whose searches probably found different products. The other 2 weren't compared. RPBE has no dispersion term, so can put a state that dispersion binds, as it does a large adsorbed molecule, far too high. The methods' agreement is therefore also counted without it. A value “on a cluster” is a hybrid's on the slab, corrected to the named method on a cluster that is cut from it, and so isn't independent of that hybrid's."], "agreement": {"margin": 0.03, "all methods but RPBE and ωB97M-V on a cluster": {"on_each_pair's_order": {"agree": 0, "disagree": 0, "too_close_to_tell": 1}}, "all methods": {"on_each_pair's_order": {"agree": 0, "disagree": 1}}, "HSE06-D3(BJ) against r²SCAN+rVV10": {"on_each_pair's_order": {"agree": 0, "disagree": 0, "too_close_to_tell": 1}, "mean_difference": 0.065, "mean_absolute_difference_as_percent_of_the_mean_size": 6.0}, "rev-vdW-DF2 against r²SCAN+rVV10": {"on_each_pair's_order": {"agree": 0, "disagree": 0, "too_close_to_tell": 1}, "mean_difference": 0.065, "mean_absolute_difference_as_percent_of_the_mean_size": 6.0}, "RPBE against r²SCAN+rVV10": {"on_each_pair's_order": {"agree": 0, "disagree": 0, "too_close_to_tell": 1}, "mean_difference": 0.655, "mean_absolute_difference_as_percent_of_the_mean_size": 60.4}, "ωB97M-V on a cluster against r²SCAN+rVV10": {"on_each_pair's_order": {"agree": 0, "disagree": 0, "too_close_to_tell": 1}, "mean_difference": 0.115, "mean_absolute_difference_as_percent_of_the_mean_size": 10.6}}}, {"quantity": "the reaction energy, in eV", "methods_and_checks": ["Plane-wave PAW DFT on slabs in VASP 6.6.1, with no zero-point terms. A learned potential proposed the structures, r²SCAN+rVV10 converged them, and any other method is a single point on those. Where 17 saddles from the same search were set against experiments, mostly for small molecules on silicon and metals, r²SCAN+rVV10's energy from the gas was off by 0.38 eV on average (70% of their mean size), and too low in 16. Against seven measured activation energies of eliminations from silanes, halodisilanes and germanes in the gas, r²SCAN+rVV10 with zero-point terms was off by 0.18 eV on average (8%), and missed our mark on the changes between like reactions (0.28 eV off, or about 100% of their mean size). On those molecules ωB97M-V (7%) and CCSD(T) (5%) met our marks. The highest step of one atom's removal didn't predict the measured activation energies of eight whole etches of Si and SiO₂, and missed our mark. Three of those, all by halogens or their atoms, had a stage for which no path to a stable product was found, and the other five were off by 0.8 eV on average (about 80%). These checks, and any counts of repeated searches, are from calculations in our DFT code, another code. The quickest 26 of 28 steps that were searched afresh in both codes had the same sort of outcome, though in one a search found only a part of the path. Their r²SCAN+rVV10 barriers and other energies differed by a mean 0.018 eV (under 2%), and by at most 0.05 eV but for two reaction energies (0.13 and 0.28 eV), whose searches probably found different products. The other 2 weren't compared. RPBE has no dispersion term, so can put a state that dispersion binds, as it does a large adsorbed molecule, far too high. The methods' agreement is therefore also counted without it. A value “on a cluster” is a hybrid's on the slab, corrected to the named method on a cluster that is cut from it, and so isn't independent of that hybrid's."], "agreement": {"margin": 0.03, "all methods but RPBE and ωB97M-V on a cluster": {"on_each_pair's_order": {"agree": 1, "disagree": 0}}, "all methods": {"on_each_pair's_order": {"agree": 1, "disagree": 0}}, "HSE06-D3(BJ) against r²SCAN+rVV10": {"on_each_pair's_order": {"agree": 1, "disagree": 0}, "mean_difference": 0.15, "mean_absolute_difference_as_percent_of_the_mean_size": 120.0}, "rev-vdW-DF2 against r²SCAN+rVV10": {"on_each_pair's_order": {"agree": 1, "disagree": 0}, "mean_difference": 0.095, "mean_absolute_difference_as_percent_of_the_mean_size": 76.0}, "RPBE against r²SCAN+rVV10": {"on_each_pair's_order": {"agree": 1, "disagree": 0}, "mean_difference": 0.49, "mean_absolute_difference_as_percent_of_the_mean_size": 392.0}, "ωB97M-V on a cluster against r²SCAN+rVV10": {"on_each_pair's_order": {"agree": 1, "disagree": 0}, "mean_difference": -0.01, "mean_absolute_difference_as_percent_of_the_mean_size": 8.0}}}]}